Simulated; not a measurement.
{"formula": "PdSn4P2", "space_group": "P2/m", "property": "Mössbauer parameters", "of": {"nucleus": "119Sn"}, "method": {"name": "r²SCAN+rVV10", "program": "dft", "known_error": "In our tests its isomer shifts missed 27 measured ones by 0.12 mm/s on average, and its splittings were typically a quarter off, and too large for tin(II)."}, "notes": ["The parameters are for atoms at rest. Velocities are for the γ ray of 23.87 keV. The splitting has the sign of eQVzz, for the excited level's tabulated quadrupole moment Q of −132 mb (Stone, IAEA, INDC(NDS)-0833, 2021). A site's number counts its element's sites in the structure's order.", "The isomer shift is against CaSnO₃ or SnO₂, from the density at the nucleus by a straight line that is fitted to the measured shifts of 27 sites. How well it ranks similar crystals hasn't been tested.", "Spin–orbit coupling is left out, which can move the gradients at and beside Sn. In our tests it moved some heavy elements' by next to nothing, and Bi's in Bi₂Se₃ by over half."], "values": {"sites": {"Sn1": {"isomer_shift_mm_per_s": 2.07, "quadrupole_splitting_mm_per_s": 1.31, "Vzz_1e21_V_per_m2": -14.5, "asymmetry": 0.73, "Vzz_axis": "along a"}, "Sn2": {"isomer_shift_mm_per_s": 2.35, "quadrupole_splitting_mm_per_s": -1.1, "Vzz_1e21_V_per_m2": 13.3, "asymmetry": 0.06, "Vzz_axis": "at 48° to its shortest bond (to P)"}}, "mean_isomer_shift_mm_per_s": 2.21}, "structure": {"cell": {"a": 6.764, "b": 3.946, "c": 7.265, "beta": 115.74}, "sites": [["Pd", "1a", 0, 0, 0], ["Sn", "2m", 0.2798, 0, 0.8381], ["Sn", "2n", 0.2332, 0.5, 0.2498], ["P", "2n", 0.3391, 0.5, 0.6416]], "relaxed_in": "r²SCAN+rVV10", "starting_structure": "a calculated one from the Alexandria database"}, "ground_state": {"method": "r²SCAN+rVV10", "program": "dft", "energy_above_hull_meV_per_atom": 31, "magnetic_order": "none"}, "notes_on_the_results": {"notes": ["By Löwdin's projections, Sn1's valence shell holds 1.44 s and 2.41 p electrons, of which the p orbital along the axis of Vzz holds 0.94 electrons, and the two across it 0.74 each on average; Sn2's valence shell holds 1.56 s and 2.28 p electrons, of which the p orbital along the axis of Vzz holds 0.65 electrons, and the two across it 0.82 each on average. These counts move charge from anions to cations, so they compare only between sites with like neighbours, and to about 0.03 electron. In our tests such counts followed large changes of a gradient, but not always those of about 10%. In a few test crystals an s electron was worth about +3.6 mm/s of shift, and a p electron −0.4."]}, "run_times": {"this_property": ["r²SCAN+rVV10 single point with electric field gradients, 2 runs (7 atoms): 12 s (1,056 k-points) and 26 s (2,380 k-points) on 16 vCPUs (AMD EPYC).", "r²SCAN+rVV10 single point (7 atoms, 560 k-points): 13 s on 16 vCPUs (AMD EPYC).", "Together these used 14 vCPU-minutes."]}}